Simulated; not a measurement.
{"formula": "Ca2Ir2GeSi", "space_group": "P4mm", "property": "optical response and colour of a metal", "method": {"name": "r²SCAN", "program": "dft", "known_error": "In our tests on 21 metals, its reflectance near 633 nm missed the measured one by 4 percentage points in the median, but by 19 to 28 in copper, TiN and AuAl₂, and in an earlier test by 38 in VN."}, "notes": ["The spectrum is that of independent particles, without local fields or spin–orbit coupling. The free electrons' damping isn't calculated, but taken as 0.1 eV. The transitions between bands are smeared by 0.1 eV, and their lifetimes, which would smooth peaks and dips, are left out.", "A reflectance is a flat surface's at normal incidence, and the colour is that of its mirror reflection in daylight. They and ε are means over polarisations. The film is free-standing and has that mean ε, and the sunlight is AM1.5G. The sphere is far smaller than the wavelength, and a value for a range is a mean over photon energy. The dip is the lowest clear local minimum from 390 to 750 nm, and its place is only rough.", "The lowest plasmon is taken as the first energy at which ε₁ rises through zero with an ε₂ under 2, or under 5 if that zero is sharp. The strongest peak of energy loss can lie far higher. Over 8 eV ε₁ often grazes zero, so the plasmon can be many eV wide, and another zero could have counted. Its energy hasn't been tested against measurement."], "values": {"unscreened_plasma_energy_of_free_electrons_eV": 3.62, "least_unscreened_plasma_energy_over_polarisations_eV": 3.46, "polarisation_of_plasmon_and_onset": "none, as they are those of the mean ε", "lowest_plasmon_eV": 14.76, "interband_onset_eV": null, "reflectance_percent": {"450 nm": 39, "550 nm": 47, "633 nm": 50, "650 nm": 51}, "permittivity_at_633_nm": {"ε1": 3.0, "ε2": 15}, "dip_in_reflectance": {"wavelength_nm": 400, "reflectance_percent": 31}, "interband_ε2": {"0.5 eV": 10, "0.75 eV": 3.1, "1 eV": 7.1, "1.25 eV": 18, "1.5 eV": 21, "2 eV": 15, "3 eV": 7.8, "5 eV": 6.6}, "colour_CIELAB": {"L*": 74, "a*": 0, "b*": 9, "C*": 9}, "sunlight_absorbed_by_an_opaque_piece_percent": 53, "daylight_through_a_10_nm_film_percent": 32, "width_of_hyperbolic_range_eV": 0.0, "absorption_of_a_small_sphere_in_water_um2_per_um3": {"400 to 700 nm": 20, "700 to 1350 nm": 4.9}, "mean_interband_ε2_from_800_to_2500_nm": 11}, "structure": {"cell": {"a": 4.145, "c": 6.976}, "sites": [["Ca", "1a", 0, 0, 0], ["Ca", "1b", 0.5, 0.5, 0.3466], ["Ir", "2c", 0.5, 0, 0.6781], ["Ge", "1a", 0, 0, 0.4716], ["Si", "1b", 0.5, 0.5, 0.8555]], "relaxed_in": "r²SCAN", "starting_structure": "a calculated one from the Open Quantum Materials Database"}, "ground_state": {"method": "r²SCAN", "program": "dft", "energy_above_hull_meV_per_atom": 68, "magnetic_order": "none"}, "notes_on_the_results": {"notes": ["The free electrons' plasma energy is 3.62 eV (3.7 across c and 3.5 along c). The mean ε₁ first rises through zero at 0.81 eV, but with an ε₂ of 6.0 that is too damped to count as a plasmon. The lowest zero that is sharp, or has little loss, is the plasmon at 14.76 eV.", "Up to 8 eV, the mean ε₂ of the transitions between bands has local peaks of 22 at 1.4 eV and 12 at 3.5 eV. It is already over 1 at 0.3 eV, the lowest energy that is looked at, so no onset is given. A clear window, in which it stays under 1 just above the plasmon, is looked for only where the plasmon lies under 5 eV.", "At 633 nm, by axis, ε is 7.3 + 18i across c and −5.6 + 10i along c. Depending on the polarisation, it reflects 47% across c and 57% along c, a contrast of 10 points.", "Between 0.5 and 5 eV, a small sphere of it in water absorbs with its most prominent peak at 0.75 eV, where its cross-section for each volume is 11 μm² per μm³ and ε is −2.5 + 5.7i for the polarisation that absorbs most. By 5 eV that cross-section has risen further, to 59. The sphere's plasmon needs ε₁ near −3.5 and a small ε₂.", "From 1.42 eV to 2.51 eV, ε₁ is negative for one polarisation and positive for another, and that is the widest of several such stretches. But to count as hyperbolic it has to be larger in size than ε₂ in both, and no such range is 0.05 eV wide. Within that stretch it comes nearest at 1.84 eV, where ε is 7.9 + 18i across c and −6.5 + 14i along c."]}, "run_times": {"this_property": ["r²SCAN single point with independent-particle optics (6 atoms, 512 k-points, 92 bands, k·p interpolation between the k-points): 60 s on 4 vCPUs (AMD EPYC)."]}}